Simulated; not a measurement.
{"property": "capture of carriers at a defect's level", "host": "monoclinic HfO₂", "formula": "HfO2", "space_group": "P2_1/c", "defect": "C on a site of O next to In on a site of Hf", "symbol": "C_O–In_Hf", "level": "(+2/+1)", "lies_on": "site 2 of O's 2 kinds (3 Hf at a mean 2.08 Å in the crystal)", "method": "Every value is calculated by DFT, and not measured, in our plane-wave PAW DFT code. Each is under its method's name: the screened hybrid HSE06; DD-r²SCAN, which is r²SCAN with a share of 1/ε∞ = 0.22 of unscreened exact exchange; the middle-range hybrid HISS; or plain r²SCAN, whose gap is too narrow. The cell has 144 sites, on r²SCAN's lattice, with one mean-value k-point and smooth cutoffs centred on 510 eV (HSE06 and HISS) and 540 eV (DD-r²SCAN and r²SCAN). Each charge's start came from a search of many sites, shapes and spins in r²SCAN and HSE06, on an earlier build. HSE06 relaxed those starts. To find two states that a downhill path joins, one charge's structure is then given the other charge and relaxed. Each method relaxed both states at those spins, and followed each along the line through the minima, with closed shells kept unpolarised. Lower electronic states were searched for at both minima's structures, and not at the other points. The points take a looser SCF tolerance than the default, which moved a test's energy by under 0.2 meV. Where the carrier leaves its orbital on the defect, the difference of the two curves is extended as a straight line. Levels have Kumagai and Oba's correction (Phys. Rev. B 89, 195205), and count from that method's own band edges. The ions beyond the cell are added, as a second vibration that a point charge displaces, to the relaxation energies, Huang–Rhys factors, light, barriers and cross-sections. Cross-sections follow Alkauskas, Yan and Van de Walle (Phys. Rev. B 90, 075202), on each method's anharmonic curves. All take HSE06's electron–phonon coupling with the bands within 26 meV of the edge, uncorrected for the cell's charge, and a point charge's Sommerfeld factor at HSE06's harmonic mean mass. That analysis is by our own code. There is no spin–orbit coupling, dispersion term, vibrational entropy or narrowing of the gap by vibrations.", "lab_check": {"result": "This kind missed most of the marks that were set before it was compared with measurements. Only its levels passed. The figures are HSE06's, mostly for Si, Ge and GaN, and no gate oxide or silicon nitride was checked.", "levels": "Passed in HSE06 and DD-r²SCAN, and missed in the other two. 55 of 57 were found, and missed by 0.13 eV on average (10% of the gap), and by up to 0.67. DD-r²SCAN's missed by 0.13, HISS's by 0.18 and r²SCAN's by 0.28. Differences within a host missed by 0.14 eV, which is 90% of their mean size, though those over 0.2 eV had the right sign in 93% of pairs. The only three in oxides (Ga₂O₃ and ZnO) were all about 0.4 eV too shallow (34 to 71% of their depth). HSE06's gaps of GaN and AlN are 8% too narrow, and the other hybrids' 5 to 16% too wide. Oxides' gaps may be further off.", "relaxation_energies": "Missed. 20 were too large by 0.17 eV on average (53% of the measured mean), as an offset and not a factor, and the other hybrids' were larger still. In GaN about 0.07 eV of that comes from how the measured ones are defined. Changes within a host were good to 28%, and those over 0.1 eV had the right sign in 96% of pairs. Ten phonon energies were 37% too low, largely as they leave out the ions beyond the cell.", "light": "Missed. All 16 energies were too low, by 0.45 eV on average (17%; DD-r²SCAN's missed by 12% and HISS's by 11%) and by up to 1.3 in ZnO, though changes over 0.2 eV within a host all had the right sign. Ten widths in GaN were within 11% on average, but their order was unreliable.", "cross_sections": "Missed badly. 30 of 44 got a value. The 16 that release under three times their relaxation energy were off by a median factor of 10, and by up to 10⁵. The other 14 were off by a median factor of about 6,000, and by up to 10¹⁰ or more, nearly all too low, as were all 7 at attractive centres.", "barriers": "Missed. The cross-sections' own had a value for only 11, which missed by 0.02 eV on average, or as much as their size. Of the 16 classical barriers on the curves, 8 were under 0.1 eV, and the rest were 0.12 to 2.3 eV. So a high barrier or a small cross-section here doesn't show that the real capture is slow."}, "known_error": "A random sample, of 69 levels of 25 defects, was repeated in HSE06 in a cell about twice as large, at one k-point. In gaps over 2 eV the levels moved by 0.3% of the gap on average, the relaxation energies by 1.5% of their mean and the barriers by 5% of theirs. In narrower gaps those were 1.3%, 7% and 27%, the last mostly in a few cases. Cross-sections typically moved under twofold, but at worst by over 10⁵ (in Ge). By the later, fuller set of those repeats, about one in nine distances between the minima, and one in seven Huang–Rhys factors, moved by 10% or more. Searching 26 crossings in all coordinates changed their barriers by about 20% of their mean, and lowered 5 by over 0.1 eV. In a small cell, VASP's HSE06 repeated 172 sums of the two relaxation energies to 0.3% of their mean in the wider gaps, and to 0.5% in the narrower. In one more it ended in another electronic state, and was 55% higher. A barrier that rests on an extended curve is rough. Searching 61 defects again, with three times the random moves, found a lower state at 7 of their 183 stable charges (4%).", "definitions": "Q is the mass-weighted distance along the straight line from the higher charge's minimum (x = 0) to the lower's (x = 1). A charge's relaxation energy is its energy at the other's structure above its own minimum. Its phonon energy is from the cell's curvature along Q about that minimum, and its Huang–Rhys factor counts the phonons in its relaxation. A barrier on the curves is the least classical energy at which the two states meet, with the carrier at its band's edge. Tunnelling or a crossing off the line can make a real activation energy far lower, and a repulsive centre's field adds to it. Marcus's is (released − λ)²/4λ, for the mean relaxation energy λ, where the two are within twofold. A capture is inverted if it releases more than the final charge's relaxation energy. Light's energies are vertical ones, between the level and that band's edge. They're given where they lie in the gap and both charges keep the carrier on the defect, and don't show that it glows. A width is at half height, for a Gaussian. It takes one vibration along the line for all those in the cell, and so is narrower than they would give wherever soft and stiff ones both take part. A cross-section is for direct capture by many phonons alone, into one final structure, and is the coefficient over √(3kT/m), with the density-of-states mass. It leaves out capture through excited or hydrogen-like states, other vibrations, Auger capture and light, so a real one can be far larger. The carrier is taken to be in its band, though many oxides trap holes by themselves. A host's atom between the sites, with an empty site beside it, has sometimes just swung aside by about 1 Å, with its bonds whole. A small v is a vacancy.", "notes_with_values_in_HSE06_unless_they_name_another_method": ["In this host HSE06 traps a hole with no defect, about 0.11 eV from its band's edge. So a defect binds one only by as much as its level is deeper than that.", "Some of these results are doubtful; see the notes after them."], "band_gap_eV": {"HSE06": 5.72, "DD-r²SCAN": 6.58, "HISS": 6.58, "r²SCAN": 4.59}, "level_above_valence_band_eV": {"HSE06": 2.64, "DD-r²SCAN": 3.15, "HISS": 3.2, "r²SCAN": 1.96}, "distance_between_the_minima_u½Å": {"HSE06": 2.52, "DD-r²SCAN": 2.56, "HISS": 2.6, "r²SCAN": 2.45}, "longest_move_of_an_atom_Å": {"HSE06": 0.15, "DD-r²SCAN": 0.16, "HISS": 0.17, "r²SCAN": 0.15}, "part_of_each_relaxation_energy_from_ions_beyond_the_cell_eV": 0.28, "states": [{"charge": 2, "net_spin_μB": 1, "structure_in_HSE06": "One C lies between the sites, with 1 O at 1.22 Å, 1 In at 2.28 Å and 1 Hf at 2.34 Å. One In lies 0.32 Å from a 7-fold site of Hf, with 6 O at 2.04 to 2.62 Å and 1 C at 2.28 Å. A 3-fold site of O is empty, 1.10 Å from the C and 2.30 Å from the In. Those two atoms are 2.28 Å apart.", "relaxation_energy_eV": {"HSE06": 1.14, "DD-r²SCAN": 1.2, "HISS": 1.28, "r²SCAN": 1.03}, "phonon_energy_meV": {"HSE06": 34, "DD-r²SCAN": 35, "HISS": 35, "r²SCAN": 33}, "Huang_Rhys_factor": {"HSE06": 29.0, "DD-r²SCAN": 30.0, "HISS": 31.0, "r²SCAN": 26.0}}, {"charge": 1, "net_spin_μB": 0, "structure_in_HSE06": "One C lies between the sites, with 1 O at 1.31 Å, 1 In at 2.12 Å and 1 Hf at 2.31 Å. One In lies 0.30 Å from a 7-fold site of Hf, with 6 O at 2.04 to 2.62 Å and 1 C at 2.12 Å. A 3-fold site of O is empty, 1.01 Å from the C and 2.25 Å from the In. Those two atoms are 2.12 Å apart.", "relaxation_energy_eV": {"HSE06": 1.18, "DD-r²SCAN": 1.24, "HISS": 1.33, "r²SCAN": 1.08}, "phonon_energy_meV": {"HSE06": 35, "DD-r²SCAN": 35, "HISS": 36, "r²SCAN": 34}, "Huang_Rhys_factor": {"HSE06": 29.0, "DD-r²SCAN": 31.0, "HISS": 32.0, "r²SCAN": 27.0}}], "electron_capture": {"reaction": "C_O–In_Hf(+2) + e⁻ → C_O–In_Hf(+1)", "centre": "attractive", "energy_released_eV": {"HSE06": 3.08, "DD-r²SCAN": 3.43, "HISS": 3.38, "r²SCAN": 2.63}, "Marcus's_barrier_eV": {"HSE06": 0.79, "DD-r²SCAN": 1.01, "HISS": 0.83, "r²SCAN": 0.58}, "emitted_light_eV": {"HSE06": 1.9, "DD-r²SCAN": 2.19, "HISS": 2.05, "r²SCAN": 1.55}, "its_width_at_0_K_eV": {"HSE06": 0.55, "DD-r²SCAN": 0.56, "HISS": 0.58, "r²SCAN": 0.52}, "absorbed_light_that_frees_the_carrier_eV": {"HSE06": 4.22, "DD-r²SCAN": 4.63, "HISS": 4.66, "r²SCAN": 3.66}, "doubts_on_the_cross_section": "An attractive centre often captures much faster through its hydrogen-like states.", "direct_multiphonon_cross_section_at_300_K_cm²": {"HSE06": 8.2e-22, "DD-r²SCAN": 8.7e-24, "HISS": 2.8e-22, "r²SCAN": 7.7e-20}, "its_range_among_the_hybrids_in_decades": 2.0, "in_HSE06": {"coupling_eV_per_u½Å": 0.0098, "coupling_taken_at": "C_O–In_Hf(+1)", "Sommerfeld_factor_at_300_K": 21.0, "coefficient_at_300_K_cm³_per_s": 7.7e-15, "cross_section_cm²": {"150 K": 8.5e-23, "450 K": 1e-20}, "its_activation_energy_near_300_K_eV": 0.14}}, "hole_capture": {"reaction": "C_O–In_Hf(+1) + h⁺ → C_O–In_Hf(+2)", "centre": "repulsive", "energy_released_eV": {"HSE06": 2.64, "DD-r²SCAN": 3.15, "HISS": 3.2, "r²SCAN": 1.96}, "Marcus's_barrier_eV": {"HSE06": 0.47, "DD-r²SCAN": 0.76, "HISS": 0.69, "r²SCAN": 0.19}, "emitted_light_eV": {"HSE06": 1.5, "DD-r²SCAN": 1.95, "HISS": 1.92, "r²SCAN": 0.93}, "its_width_at_0_K_eV": {"HSE06": 0.53, "DD-r²SCAN": 0.54, "HISS": 0.56, "r²SCAN": 0.5}, "absorbed_light_that_frees_the_carrier_eV": {"HSE06": 3.82, "DD-r²SCAN": 4.39, "HISS": 4.52, "r²SCAN": 3.04}, "direct_multiphonon_cross_section_at_300_K_cm²": {"HSE06": 4.9e-23, "DD-r²SCAN": "under 1e-24", "HISS": "under 1e-24", "r²SCAN": 4.5e-20}, "in_HSE06": {"coupling_eV_per_u½Å": 0.018, "coupling_taken_at": "C_O–In_Hf(+2)", "Sommerfeld_factor_at_300_K": 0.0014, "coefficient_at_300_K_cm³_per_s": 3.2e-16, "cross_section_cm²": {"150 K": "under 1e-24", "450 K": 9.6e-22}, "its_activation_energy_near_300_K_eV": 0.18}}, "agreement_between_methods": {"the_level_lies": {"in the gap's lower half": "HSE06, DD-r²SCAN, HISS and r²SCAN"}, "the_lower_barrier_on_the_curves_is": {"the hole's": "HSE06, DD-r²SCAN and r²SCAN", "neither, within 0.05 eV or both too high": "HISS"}, "the_electron's_capture_is": {"inverted": "HSE06, DD-r²SCAN, HISS and r²SCAN"}, "the_hole's_capture_is": {"inverted": "HSE06, DD-r²SCAN, HISS and r²SCAN"}, "range_of_λ_among_the_hybrids_as_percent_of_its_mean": 12}, "atoms_in_HSE06": {"orbital_that_takes_the_carrier": "By Löwdin's projections at x = 0.5 and one k-point, which can make like atoms differ, it has 43% on C1 (mostly p), 19% on O1 (mostly p), 9% on In1 (mostly s) and 7% on Hf1 (mostly d), and 1% on the half of the atoms that is furthest from the defect.", "bonds_and_near_distances_that_change_most_Å_from_+2_to_+1": ["C1–In1 2.278 → 2.124", "Hf3–O1 2.394 → 2.297", "O1–C1 1.221 → 1.309", "O5–In1 2.210 → 2.290", "O6–In1 2.227 → 2.303", "Hf1–O11 2.061 → 2.134"], "columns": "atom | place at x = 0, in Å from the defect's middle | move to x = 1, in Å | moments at x = 0 and 1, in μB | Bader charges likewise", "nearest_atoms": ["C1 | 0.51 0.55 0.52 | -0.03 -0.12 -0.09 | 0.42 0.00 | 0.56 0.13", "In1 | -0.93 -1.15 0.04 | 0.02 0.03 -0.04 | 0.09 0.00 | 1.95 1.84", "O1 | 0.39 0.37 1.73 | 0.04 -0.04 0.01 | 0.23 0.00 | -1.31 -1.32", "O2 | -1.51 -2.50 -1.37 | 0.00 0.01 -0.01 | 0.00 0.00 | -1.37 -1.37", "O3 | 1.00 -1.89 0.47 | 0.03 -0.10 0.04 | 0.02 0.00 | -1.33 -1.33", "O4 | -1.89 -2.52 1.36 | 0.01 0.02 -0.01 | 0.00 0.00 | -1.38 -1.39", "O5 | -1.78 0.16 -1.52 | -0.11 0.04 -0.07 | 0.03 0.00 | -1.39 -1.40", "O6 | -2.24 0.20 1.23 | -0.07 0.03 0.00 | 0.01 0.00 | -1.40 -1.40", "Hf1 | 2.35 1.77 -0.27 | -0.07 -0.04 0.05 | 0.08 0.00 | 2.70 2.69", "Hf2 | -0.39 1.32 -2.58 | -0.01 -0.01 0.01 | 0.00 0.00 | 2.75 2.75", "O7 | 1.37 2.27 -2.06 | -0.01 -0.01 0.00 | 0.00 0.00 | -1.38 -1.38", "O8 | 2.90 0.23 1.11 | 0.03 -0.01 0.02 | 0.02 0.00 | -1.39 -1.38", "O9 | 0.95 3.09 0.46 | 0.00 0.05 0.00 | 0.01 0.00 | -1.34 -1.35", "O10 | 0.82 -0.23 -3.10 | -0.01 -0.01 0.00 | 0.00 0.00 | -1.37 -1.37", "Hf3 | 1.87 -1.41 2.34 | -0.04 0.03 -0.02 | 0.01 0.00 | 2.74 2.75", "O11 | 3.77 2.85 -1.30 | -0.02 -0.01 0.00 | 0.01 0.00 | -1.39 -1.41"]}, "curves_in_HSE06": {"columns": "x | Q in u½Å | the cell's energy in eV above its own minimum, of C_O–In_Hf(+2) | of C_O–In_Hf(+1). Brackets mark a point that the curve leaves out, as one charge's electrons are changing their state there or before it, and a dash one that wasn't obtained.", "points": ["-1.71 | -4.31 | 2.589 | (5.753)", "-1.25 | -3.15 | 1.397 | 4.223", "-0.82 | -2.07 | 0.601 | 2.870", "-0.40 | -1.01 | 0.142 | 1.738", "0.00 | 0.00 | 0.000 | 0.898", "0.25 | 0.63 | 0.055 | 0.508", "0.50 | 1.26 | 0.218 | 0.226", "0.75 | 1.89 | 0.486 | 0.057", "1.00 | 2.52 | 0.856 | 0.000", "1.39 | 3.51 | 1.634 | 0.141", "1.81 | 4.56 | 2.711 | 0.601", "2.24 | 5.64 | 4.042 | 1.401", "2.68 | 6.76 | (5.373) | 2.603"]}, "host_crystal": {"primitive_cell_Å": ["5.1136 0.0000 -0.0068", "0.0000 5.1816 0.0000", "-0.8647 0.0000 5.2237"], "supercell_matrix": [[-1, 2, -1], [1, 2, 1], [2, -1, -1]], "nearest_image_Å": 12.4, "means_over_directions_in_r²SCAN": {"optical_permittivity": 4.55, "static_permittivity": 17.6, "mean_longitudinal_optical_phonon_meV": 83}, "masses_of_one_band_and_valley_in_HSE06": {"electron": {"density_of_states": 1.6, "harmonic_mean": 1.3}, "hole": {"density_of_states": 3.1, "harmonic_mean": 2.7}}}, "notes_on_the_results": {"notes_with_values_in_HSE06_unless_they_name_another_method": ["This C_O–In_Hf(+2) lies 0.52 eV above the lowest that was found at that charge, and so is metastable. The level between the two charges' lowest states is at 3.16 eV from the valence band's edge.", "In C_O–In_Hf(+2), C has left its site.", "In C_O–In_Hf(+1), C has left its site.", "C_O–In_Hf(+1) is never the lowest charge (a negative U), by at least 0.03 eV: +2 and 0 are equal at 3.13 eV from the valence band's edge.", "In the search for starts C_O–In_Hf(+1) had another spin within 0.1 eV, so its spin is undecided.", "In r²SCAN the search's lowest C_O–In_Hf(+1) had a net spin of 2 μB, but that method's values here are at HSE06's spin.", "At its own structure C_O–In_Hf(+1) has a lower electronic state than the one whose values are given: by 0.07 eV in DD-r²SCAN (net spin 0 μB), 0.02 eV in HISS (net spin 0 μB) and 0.05 eV in r²SCAN (net spin 0 μB).", "At the other charge's structure C_O–In_Hf(+1) has a lower electronic state than the one whose values are given: by 0.10 eV in DD-r²SCAN (net spin 0 μB) and 0.07 eV in r²SCAN (net spin 0 μB)."]}, "run_times": ["HSE06 relaxation and search for lower electronic states in our DFT code, 4 runs (144 atoms): 32 to 55 s each on one H100.", "HSE06 in our DFT code: both charges' relaxations, the points of both curves, and the searches for lower electronic states (144 atoms): 342 s on one H100.", "HSE06 relaxation of the perfect supercell, and band edges in the primitive cell, in our DFT code (144 atoms): 19 s on one H200.", "HSE06 electron–phonon couplings with the band edges in our DFT code (144 atoms): 165 s on one H100.", "DD-r²SCAN in our DFT code: both charges' relaxations, the points of both curves, and the searches for lower electronic states (144 atoms): 545 s on one H100.", "DD-r²SCAN relaxation of the perfect supercell, and band edges in the primitive cell, in our DFT code (144 atoms): 17 s on one H200.", "HISS in our DFT code: both charges' relaxations, the points of both curves, and the searches for lower electronic states (144 atoms): 637 s on one H100.", "HISS relaxation of the perfect supercell, and band edges in the primitive cell, in our DFT code (144 atoms): 49 s on one H200.", "r²SCAN in our DFT code: both charges' relaxations, the points of both curves, and the searches for lower electronic states (144 atoms): 3,044 s on 32 vCPUs (AMD EPYC 9755).", "r²SCAN relaxation of the perfect supercell, and band edges in the primitive cell, in our DFT code (144 atoms): 20 s on 32 vCPUs (AMD EPYC)."]}